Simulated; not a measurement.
{"formula": "GdOsB4", "space_group": "Pbam", "property": "orbital make-up of the electronic states", "method": {"name": "r²SCAN, with Löwdin's projections of the states", "program": "our DFT code", "known_error": "In our tests on 61 crystals, our DFT code and VASP agreed within 0.05 eV on a centre and 1 point on a share nine times in ten, but another choice of orbitals often changes a share by 10 to 60% of itself, and typically moves a centre by 0.1 eV, or by 0.3 for an early metal's d and 0.7 for a metal's p."}, "notes": ["Our DFT code projects the states on free atoms' orbitals, made orthogonal by Löwdin's method, and our own script averages over energy, so counts and shares are approximate.", "A shell's centre is the mean energy of the middle 80% of its filled states, over all its element's atoms, and its marks are the means around their 10% and 90% points. Its count includes its share of the bonds, so a formally empty shell has one too.", "r²SCAN puts Gd's filled 4f states about 3 eV too high, and its empty ones too low.", "Energies are from the Fermi level, and states are counted down to −12 eV, or −17 for Gd 5d and B 2p. A shell may have gaps between its marks, so its centre is a mean and needn't be a level. Weight in a distant band can pull a mark far out, and the centre too.", "Densities of states are of both spins, and are converged to about 5%, except beside narrow peaks and in dips. Those at the Fermi level are averaged over about 0.1 eV, so beside a steep edge they take in its tail.", "The rest of the states lies in shells that aren't named, such as most elements' outer s, or in no orbital, as between the atoms. Most metals' empty p shells aren't projected on, so their neighbours' counts and shares take in part of that weight.", "The d shell of Gd is wide enough to take in part of the neighbours' states, so its weight in the filled states and at the Fermi level can be too high.", "These states are calculated without spin–orbit coupling, which would split Gd 4f and Os 5d.", "The remaining notes are on the crystal's structure and ground state.", "r²SCAN can choose the wrong magnetic order in a metal."], "caution": "The crystal's structure or ground state is in some doubt; see the notes after the results.", "structure": {"cell": {"a": 5.985, "b": 11.583, "c": 3.581}, "sites": [["Gd", "4g", 0.1276, 0.1501, 0], ["Os", "4g", 0.1398, 0.407, 0], ["B", "4h", 0.0254, 0.6904, 0.5], ["B", "4h", 0.1118, 0.5462, 0.5], ["B", "4h", 0.1378, 0.9697, 0.5], ["B", "4h", 0.2131, 0.8149, 0.5]], "relaxed_in": "r²SCAN", "starting_structure": "a calculated one from the Materials Project"}, "values": {"filled_shells": {"Gd 5d": {"electrons_per_atom": 2.1, "centre_eV": -4.52, "lower_mark_eV": -10.1, "upper_mark_eV": -1.4}, "Gd 4f": {"electrons_per_atom": 7.1, "centre_eV": -4.61, "lower_mark_eV": -4.8, "upper_mark_eV": -4.3}, "Os 5d": {"electrons_per_atom": 6.7, "centre_eV": -3.66, "lower_mark_eV": -7.5, "upper_mark_eV": -1.0}, "B 2p": {"electrons_per_atom": 2.4, "centre_eV": -5.04, "lower_mark_eV": -9.9, "upper_mark_eV": -2.0}}, "states_at_the_fermi_level_per_eV_per_atom": 0.14, "mean_states_per_eV_per_atom_in_ranges_from_the_fermi_level": {"−1.5 to 0 eV": 0.21, "−0.3 to 0 eV": 0.11, "0 to 0.3 eV": 0.19, "0 to 1.5 eV": 0.22}, "shares_at_the_fermi_level_percent": {"Os 5d": 42, "B 2p": 34, "Gd 5d": 17, "Gd 4f": 4, "the rest": 4}, "states_at_the_fermi_level_per_eV_per_atom_of_its_element": {"Gd 5d": 0.14, "Gd 4f": 0.029, "Os 5d": 0.34, "B 2p": 0.07}}, "ground_state": {"method": "r²SCAN", "program": "our DFT code", "energy_above_hull_meV_per_atom": 0, "magnetic_order": "antiferromagnetic", "kind_of_order_is_decided_in_this_method": false}, "notes_on_the_results": {"notes": ["Within 1.5 eV of the Fermi level the density of states, per eV and atom and averaged over about 0.1 eV, is highest (0.39) at −0.80 eV. It stays above half of that from −1.13 to −0.48 eV. Within 1.5 eV of the Fermi level it is lowest (0.11) at −0.20 eV.", "The remaining notes are on the crystal's structure and ground state.", "The magnetic order is undecided, since the lowest states are too close to rank with confidence."]}, "run_times": {"this_property": ["Our DFT code, r²SCAN single point with density of states (24 atoms, 180 k-points, 1,188-point k-mesh for the density of states, spin-polarised): 4.3 min on 16 vCPUs (AMD EPYC)."]}}